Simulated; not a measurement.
{"film": "amorphous In–Ga–Zn oxide (In:Ga:Zn = 3:1:1)", "defect": "one added H", "method": "Plane-wave PAW DFT in VASP 6.6.1, with the potentials In_d, Ga_d_GW, Zn, O and H, at 450 eV, in a periodic amorphous cell of about 72 metal atoms, made self-consistent at the one k-point (¼, ¼, ¼). Each run begins with a rough one in PBEsol, which in a charged cell gives a BRMIX warning, as it starts from neutral atoms. Every run is a single point at a structure that r²SCAN relaxed in our DFT code, in a cell that a learned potential had quenched. A defect's structure is a minimum from a search about one site. It needn't be the lowest there, nor its charge the stable one. The cell has one defect for about 100 O, and a uniform background cancels any charge. Its O are matched to the perfect film's by the least movement, which also names any vacant site, and a distance from the defect is from the nearest of that site and its H. r²SCAN and LAK are meta-GGAs, and HSE06 is a screened hybrid. A shift is a core electron's binding energy, as XPS sees it, less its element's mean in the perfect cell. An initial-state shift has no hole, and is that of the depth of r²SCAN's 1s level, for the metals too. A shift with the hole comes from the cost in total energy of taking an electron from one atom's O 1s, In 3d, Ga 2p or Zn 2p shell and out of the cell, while the valence electrons relax, without spin, and the atoms and the other core electrons are held. That cost less the 1s level's depth is set against its mean over eight O, or two atoms of that metal, drawn at random from the perfect cell, and the difference is added to the initial-state shift. A defect's cell is aligned with the perfect one on the levels of the half of the atoms that lie furthest from the defect. The atoms described are any hydroxyl's O, the nearest metal to any H on metal and, where electrons are trapped, the nearby metal or pair of metals whose spheres gain most s electrons in r²SCAN. Beside an H, those must also match the metals that hold the electrons in our DFT code. If that leaves no O or no metal, the most changed one is added, which is that within 4 Å whose 1s level the defect moves most, up or down. In, Ga and Zn count as bonded to O within 2.65, 2.35 and 2.5 Å, and to H within 2.45, 2.2 and 2.25, and H to O within 1.3.", "film's_making": "The film is modelled by 8 cubic, periodic and stoichiometric cells of 168 atoms, with no surface and no hydrogen of their own. A learned potential cooled each from a melt, at 10 K/ps from 1,900 to 700 K, at no pressure. r²SCAN relaxed the cells to zero pressure, though a cube keeps a shear stress of about 1 GPa, and aged them: it put a vacancy (neutral, and +2) or a proton at each O, or a hydride beside each metal atom, relaxed, undid that and relaxed again, and kept any form that was over 0.04 eV lower with no O–O or metal–metal bond. A wider search can still find lower ones. A sputtered or ALD film isn't made so, and its structure may differ.", "known_errors": "An initial-state shift can have the wrong sign beside a defect: in our first 450 or so defects, r²SCAN's hole added 0.4 to 1.0 eV at a hydroxyl, and took 0.3 to 1.0 eV from a metal with trapped electrons, 0.2 ± 0.1 from a hydride's metal and 0.1 ± 0.2 from an O beside a vacancy. Beside a charged defect that was alone, with no free carriers, the shifts would be roughly 0.2 eV higher for each positive charge and lower for each negative one, which can be 100% of them, and that isn't added. The few drawn atoms leave the zero of the shifts with a hole unsure by about 0.04 eV, or 8% of a shift of 0.5 eV. In five defects' cells, a cutoff of 600 eV or four k-points moved r²SCAN's shifts by at most 0.01 eV, or 2% of their mean size. Between gases, such shifts were within about 5% of those of PySCF with all electrons, though each metal had only two or three gases. No larger cell was tried, and no second code has repeated a film.", "lab_check": "Against hydroxyls' measured O 1s shifts in eight crystalline hydroxides and oxyhydroxides, r²SCAN's were 14% (0.16 eV) off on average, mostly too small, which passes our bar of 25%. LAK's and HSE06's were 12% off. In amorphous InGaZnO₄, ZnGa₂O₄ and ZnAl₂O₄, seven separations of O 1s from a metal's line, less the same in that metal's own oxide, were 92% (0.23 eV) off in r²SCAN, which misses that bar, though the sources themselves scatter by 0.1 to 0.3 eV. The shifts of metal–metal bonds in GaSe and InSe had the right sign and were 33% too small, but are too few for a test. No shift at a vacancy or a hydride was checked.", "series": "XPS shifts: added H atoms in amorphous In–Ga–Zn oxide (In:Ga:Zn = 3:1:1)", "cell": {"name": "cell 2, site 72", "atoms_with_no_defect": "In42 Ga14 Zn14 O98", "side_Å": 12.91, "film's_density_g/cm³": 6.27}, "charge": "−1", "hydrogen_is": "H on metal", "atoms_within_4_Å_of_the_defect_or_described_below,_by_their_numbers_in_this_cell,_xyz_in_Å": "H 168: 0.00 0.00 0.00; Zn 59: 0.14 0.91 -1.39; In 1: 1.17 -0.51 1.45; O 72: -0.92 -2.60 0.16; O 127: -0.16 -0.74 -2.66; O 124: 0.66 1.72 2.07; O 142: 2.77 -0.13 0.03; O 128: -1.08 -0.53 2.53; O 112: 0.30 2.83 -0.48; In 12: -2.50 -1.26 1.06; O 114: -2.48 1.78 -0.70; O 136: 1.93 1.52 -2.18; In 7: -1.37 -2.34 -1.93; O 119: 1.67 -2.58 1.28; O 151: -2.94 -1.19 -1.05; Ga 52: -0.41 3.17 1.20; O 71: -0.57 2.00 -3.02; Ga 46: 3.26 0.42 -1.67; Ga 54: -1.10 1.20 3.32; In 32: 1.28 -3.60 -0.52; Ga 51: -3.48 0.55 -1.57; O 152: 2.22 -0.54 3.26", "about_this_form": ["This form came from a search for H on metal, which usually isn't the lowest at this charge: in r²SCAN a hydroxyl beside a metal–metal bond is often lower."], "atoms": [{"line": "O 1s of atom 72", "is": "the most changed O within 4 Å", "neighbours_(and_how_many_O_each_metal_has)": "In at 2.15 Å (5 O), In at 2.25 Å (6 O), In at 2.27 Å (6 O), In at 2.52 Å (6 O)", "from_the_defect_Å": 2.76, "in_the_perfect_film": "Zn at 1.97 Å (5 O), In at 2.14 Å (6 O), In at 2.26 Å (6 O)", "moved_from_there_Å": 2.14, "initial-state_shift_in_r²SCAN_eV": -0.61, "of_which_the_change_from_the_perfect_film_eV": -0.49, "shift_with_the_hole_eV": {"r²SCAN": -0.9, "LAK": -0.91, "HSE06": -0.92}}, {"line": "Zn 2p of atom 59", "is": "the nearest metal to an H on metal", "neighbours": "O at 2.04, 2.08, 2.11 and 2.13 Å; H at 1.67 Å; nearest metal Zn at 2.92 Å", "from_the_defect_Å": 1.67, "in_the_perfect_film": "O at 1.97, 2.11, 2.11, 2.14 and 2.15 Å; nearest metal Zn at 2.94 Å", "moved_from_there_Å": 0.14, "initial-state_shift_in_r²SCAN_eV": 0.61, "of_which_the_change_from_the_perfect_film_eV": 0.41, "shift_with_the_hole_eV": {"r²SCAN": 0.37, "LAK": 0.41, "HSE06": 0.36}}], "other_atoms_within_4_Å": {"columns": "the atom (and its neighbours), its distance from the defect in Å, its initial-state shift in r²SCAN, and the change in that from the perfect film, in eV", "rows": ["In 1 (5 O and 1 H, was 6 O) 1.94 0.27 0.26", "O 127 (In2Zn2) 2.77 0.52 0.06", "O 124 (In2Ga2) 2.77 -0.02 0.03", "O 142 (In2Ga) 2.77 0.21 -0.07", "O 128 (In3Ga) 2.80 1.04 0.27", "O 112 (In2GaZn) 2.89 0.44 0.01", "In 12 (6 O) 2.99 0.77 -0.02", "O 114 (InGaZn) 3.13 -0.23 -0.03", "O 136 (In2GaZn) 3.28 0.47 0.00", "In 7 (5 O, was 4 O) 3.33 0.06 -0.38", "O 119 (In3) 3.33 -0.71 -0.33", "O 151 (In3Ga) 3.34 0.66 -0.22", "Ga 52 (5 O) 3.41 -0.04 0.01", "O 71 (In2Zn2) 3.66 -0.20 0.05", "Ga 46 (4 O) 3.69 0.16 0.04", "Ga 54 (5 O) 3.70 0.23 0.11", "In 32 (6 O, was 5 O) 3.85 -0.24 -0.07", "Ga 51 (4 O) 3.86 -0.06 -0.15", "O 152 (In2Ga) 3.98 -0.41 0.04"]}, "initial-state_shifts_in_r²SCAN_of_the_cell's_98_O": {"mean_change_from_the_perfect_film_of_the_12_within_4_Å_eV": -0.06, "greatest_eV": {"here": 1.04, "at_the_same_sites_in_the_perfect_film": 0.88}, "number_over_+0.8_eV": {"here": 1, "at_the_same_sites_in_the_perfect_film": 1}}, "rough_addition_to_the_shifts_beside_the_defect_if_it_were_alone,_with_no_background_or_free_carriers,_as_a_point_charge_in_the_film's_calculated_static_permittivity_eV": -0.19, "mean_seconds_for_one_hole_on_16_vCPUs,_with_the_last_two_starting_from_r²SCAN's_orbitals": {"the start in PBEsol": 226, "r²SCAN": 414, "LAK": 678, "HSE06": 2848}, "run_times": ["r²SCAN ground state, with core levels and field gradients, in VASP, 2 runs (168 to 169 atoms): 664 to 927 s each on 16 vCPUs (AMD EPYC).", "single points with a core hole in r²SCAN, then LAK, then HSE06, in VASP, 2 runs (169 atoms): 4,047 to 4,286 s each on 16 vCPUs (AMD EPYC).", "LAK ground state, with core levels and field gradients, in VASP (169 atoms): 774 s on 16 vCPUs (AMD EPYC).", "HSE06 ground state, with core levels and field gradients, in VASP (169 atoms): 3,426 s on 16 vCPUs (AMD EPYC)."]}